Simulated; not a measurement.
{"material": "amorphous Zr₈₄Y₁₆ oxide", "nominal_atomic_percent": {"O": 65.75, "Y": 5.48, "Zr": 28.77}, "how_its_cells_were_made": "The learned potential PET-MAD-S 1.6 cooled 6 melts of about 101 atoms (starting temperature 3600 to 4200 K) at 80 to 830 K/ps, with its pressure corrected to DFT's, to 45% of their starting temperature, and then to 300 K in a few ps. VASP, in r²SCAN+rVV10 without spin, then relaxed each glass's atoms and volume at 0 K. Springs kept the hot anions from pairing. So fast a quench leaves more disorder than a real glass has, and the composition may really crystallise or unmix.", "cell": "Number 2 of 6. One cell's values scatter about the glass's.", "atoms_in_the_cell": {"O": 67, "Y": 6, "Zr": 29}, "structure": {"method": "A learned potential's quench, last relaxed in r²SCAN+rVV10 by our DFT code.", "cubic_cell_side_angstrom": 10.826, "positions_angstrom": {"O": [[3.7, 6.69, 10.17], [9.93, 2.1, 3.08], [5.53, 3.01, 2.77], [4.68, 7.49, 3.48], [7.6, 8.7, 3.6], [6.72, 2.51, 7.8], [1.01, 7.55, 9.82], [6.68, 4.39, 10.47], [9.69, 2.39, 5.83], [3.29, 8.75, 5.43], [2.71, 9.49, 10.36], [7.25, 2.62, 4.95], [4.59, 2.71, 5.16], [1.02, 1.11, 6.84], [3.22, 1.33, 10.35], [3.16, 5.47, 2.06], [0.57, 7.18, 4.41], [7.1, 5.02, 7.69], [6.0, 6.05, 1.7], [9.33, 2.07, 8.46], [7.9, 7.93, 7.67], [8.55, 2.3, 0.18], [9.59, 9.87, 6.79], [0.03, 9.99, 9.84], [3.28, 3.04, 1.5], [4.95, 10.66, 4.86], [8.92, 7.41, 5.25], [2.54, 6.9, 7.07], [6.48, 10.1, 7.03], [6.07, 1.47, 10.73], [1.15, 2.54, 9.13], [10.45, 7.09, 7.55], [10.79, 7.5, 1.77], [7.74, 0.16, 4.82], [2.11, 0.36, 4.42], [4.88, 10.39, 9.01], [6.51, 9.76, 0.08], [9.28, 10.2, 1.43], [4.74, 8.07, 7.87], [2.24, 9.58, 7.63], [8.22, 3.87, 2.35], [6.16, 7.54, 5.56], [6.42, 7.17, 10.02], [0.92, 4.82, 0.34], [5.29, 5.22, 4.38], [2.62, 5.65, 4.58], [7.24, 1.03, 2.29], [1.6, 10.38, 1.91], [7.72, 5.16, 5.06], [0.84, 2.23, 0.99], [9.49, 4.67, 8.26], [4.6, 9.0, 1.43], [2.38, 7.85, 1.95], [8.34, 6.68, 2.33], [10.17, 4.92, 5.82], [9.15, 7.32, 10.05], [10.7, 4.69, 2.99], [4.63, 5.22, 6.84], [4.14, 0.62, 2.29], [9.22, 4.81, 10.75], [10.24, 9.78, 4.05], [8.21, 10.21, 9.11], [3.99, 3.82, 9.43], [1.69, 3.66, 6.22], [2.29, 2.87, 3.81], [3.71, 1.05, 7.19], [1.08, 4.98, 8.21]], "Y": [[3.53, 9.5, 3.34], [4.88, 1.91, 8.85], [8.25, 1.03, 6.89], [1.68, 0.41, 9.01], [0.87, 9.9, 5.78], [5.19, 5.6, 8.92]], "Zr": [[10.75, 5.83, 9.61], [8.1, 3.52, 9.1], [4.37, 9.98, 6.76], [6.64, 6.72, 3.6], [9.19, 3.71, 4.38], [6.78, 3.0, 1.25], [9.63, 7.93, 3.4], [3.85, 4.05, 3.32], [1.36, 6.22, 2.78], [2.58, 1.96, 5.67], [7.76, 6.24, 0.43], [0.11, 3.11, 7.47], [7.64, 8.99, 5.67], [2.36, 3.39, 10.55], [10.16, 3.54, 1.36], [1.2, 5.74, 6.18], [2.77, 7.98, 8.84], [8.67, 6.11, 6.81], [6.11, 4.09, 5.95], [0.95, 9.0, 0.68], [9.73, 8.76, 8.59], [4.17, 6.83, 5.58], [5.96, 1.32, 3.99], [8.01, 0.23, 0.12], [4.55, 10.63, 0.32], [6.45, 8.97, 8.96], [9.03, 0.34, 3.2], [2.18, 1.46, 2.33], [4.24, 7.05, 1.29]]}}, "density": {"method": "The volume that VASP's r²SCAN+rVV10 gave after the learned potential's quench.", "known_error": "It was 4% from the measured density (root mean square) in 45 oxide glasses and dense films.", "g_per_cm3": 5.56}, "thermal_conductivity": {"method": "Calculated by the harmonic theory of Allen and Feldman, in r²SCAN+rVV10 without spin, by our plane-wave PAW DFT code. That relaxed the cell's atoms again at its volume, to 0.003 eV/Å, and found its force constants by perturbation theory, at 500 eV and Γ. They were interpolated to 4×4×4 wavevectors, with the long-ranged forces of the Born charges. A mode's diffusivity sums its couplings to the others by the heat flux, and we gave that sum's delta function a Gaussian's standard deviation of 1.1 meV, which is four spacings of the lower half of the modes. The modes have Bose–Einstein statistics, and the structure is frozen at every temperature. Anharmonicity, the long free paths of sound waves, any electrons' heat and a film's interfaces are left out.", "known_error": "It usually reads low, and it failed its check on films. For about 55 bulk oxide glasses at room temperature, it gave a median 0.8 of the measured value, and 0.65 to 1.1 for eight in ten. About a quarter of those were measured as diffusivities, which we multiplied by our own heat capacities. For 19 oxide and nitride films the median was 0.8 too, but that range was 0.5 to 1.6, and it predicted the changes between one laboratory's films no better than assuming none. In–Zn and In–Ga–Zn oxides read 0.45 to 0.75, and no oxide of Hf or Zr could be checked. Other temperatures are nearly unchecked, and the cold values can be much lower still, as Si₃N₄'s was at 100 K.", "at_300_k_w_per_m_k": 1.04, "along_x_y_and_z_at_300_k_w_per_m_k": [1.0, 1.01, 1.11], "by_temperature_w_per_m_k": {"100 K": 0.5, "150 K": 0.716, "200 K": 0.867, "250 K": 0.971, "300 K": 1.04, "400 K": 1.13, "500 K": 1.17, "600 K": 1.2}}, "dielectric_response": {"method": "Perturbation theory in r²SCAN+rVV10 by our DFT code, on a shifted 2×2×2 mesh, with the ions' part from the harmonic modes at Γ. One soft mode can dominate that part in a cell.", "known_error": "These weren't themselves checked against measurements. In 356 oxide cells both constants were a median 2% above those of a method in VASP, whose static constant erred by about 25% against measured oxides. That one was 1.6 to 1.8 times too high for five of nine films with much La or Zr, and only 0.4 to 0.6 of the four highest measured constants, those of Nb₂O₅, SrTa₂O₆, LaLuO₃ and a bismuth borate.", "electronic_dielectric_constant": 4.65, "static_dielectric_constant": 22.0, "mean_born_charges_e": {"O": -2.57, "Y": 3.94, "Zr": 5.11}}, "notes_on_the_results": {"remarks": ["2 of the 6 melts showed Bragg peaks at first, and ended amorphous only when cooled again, faster."]}, "run_times": ["r²SCAN+rVV10 relaxation, perturbation theory with a field and Allen–Feldman sums in our DFT code (102 atoms): 568 s on 16 vCPUs (AMD EPYC)."]}